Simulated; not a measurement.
{"formula": "Sc5Co2", "space_group": "C2/c", "property": "electric field gradients and quadrupole couplings", "method": {"name": "r²SCAN", "program": "dft", "known_error": "In our tests on 74 crystals, 83 quadrupole couplings of various elements lay typically 10% from the measured ones, and within 25% four times in five, though small ones can be far off."}, "notes": ["The gradients are for atoms at rest. Vzz is the tensor's principal value of largest size. A coupling is the size of eQVzz/h, for the isotope's tabulated quadrupole moment Q (Stone, IAEA, INDC(NDS)-0833, 2021). A site's number counts its element's sites in the structure's order.", "The remaining notes are on the crystal's structure and ground state.", "r²SCAN puts the magnetic metals Cr, Fe and Co too low in energy beside many of their compounds, so one that has been made can seem unstable, most of all where that element is among its competing phases."], "caution": "Some of these results are doubtful; see the notes after them.", "structure": {"cell": {"a": 14.677, "b": 5.906, "c": 6.383, "beta": 96.29}, "sites": [["Sc", "4e", 0, 0.0719, 0.25], ["Sc", "8f", 0.0933, 0.3824, 0.913], ["Sc", "8f", 0.2182, 0.0659, 0.3166], ["Co", "8f", 0.1112, 0.2187, 0.5699]], "relaxed_in": "r²SCAN", "starting_structure": "a calculated one from the Alexandria database"}, "values": {"sites": {"Sc1": {"Vzz_1e21_V_per_m2": -0.81, "asymmetry": 0.32, "Vzz_axis": "at 39° to its shortest bond (to Co)", "isotope": "45Sc", "quadrupole_coupling_size_MHz": 4.31, "highest_NQR_line_MHz": 0.914}, "Sc2": {"Vzz_1e21_V_per_m2": -2.06, "asymmetry": 0.95, "Vzz_axis": "towards a neighbouring Co", "isotope": "45Sc", "quadrupole_coupling_size_MHz": 11.0, "highest_NQR_line_MHz": 2.13}, "Sc3": {"Vzz_1e21_V_per_m2": -3.83, "asymmetry": 0.42, "Vzz_axis": "towards a neighbouring Co", "isotope": "45Sc", "quadrupole_coupling_size_MHz": 20.4, "highest_NQR_line_MHz": 4.29}, "Co": {"Vzz_1e21_V_per_m2": 6.59, "asymmetry": 0.47, "isotope": "59Co", "quadrupole_coupling_size_MHz": 66.9, "highest_NQR_line_MHz": 14.0}}}, "ground_state": {"method": "r²SCAN", "program": "dft", "energy_above_hull_meV_per_atom": 38, "magnetic_order": "none"}, "notes_on_the_results": {"notes": ["At Co, a coarser mesh of k-points may change the gradient by up to a quarter, or by 0.04 × 10²¹ V/m² where it is small.", "Where the asymmetry is near 1, Vzz's sign and axis say little."]}, "run_times": {"this_property": ["r²SCAN single point with electric field gradients, 2 runs (14 atoms): 19 s (360 k-points) and 36 s (750 k-points) on 16 vCPUs (AMD EPYC)."]}}